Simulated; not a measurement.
{"formula": "Ta6O13(TeO3)2", "space_group": "P6_3/m", "property": "point defect", "of": {"defect": "W on Ta's site"}, "method": {"name": "HSE06 supercell at one k-point, with the atoms held where r²SCAN+rVV10 left them after a search in PBEsol, and corrected for its size", "program": "VASP 6.6.1, with our DFT code for the band gap and the permittivities, and pydefect 0.10.1 for the correction"}, "notes": ["Charges from +1 to −1 were calculated, in a supercell of 162 atoms whose images lie 10.8 Å apart. There, at one mean-value k-point, away from Γ, VASP relaxed 14 defect structures with PBEsol, and then, with r²SCAN+rVV10, the best at each charge that the defect held. A relaxation stops, often at its first step in the second functional, once it is predicted to gain under 4 meV more in the first or 8 meV in the second, and that gain is counted. One that runs out of steps may have up to 50 meV left. The size correction (after Kumagai and Oba) uses a static permittivity of 25 to 31 by axis.", "Where W has a partly filled d or f shell, its levels are less sure, since its structures and spins come from semilocal functionals, and a hybrid too can misplace such a shell.", "Each charge's spin was chosen at a k-point that splits degenerate levels, and in PBEsol unless another came close there, so a higher one may be the true one. Only the nearest neighbours are listed, so longer bonds may be left out.", "In such a compound of Ta, HSE06's gap may be too wide as well as too narrow, and the levels' depths err with it.", "The remaining notes are on the crystal's structure and ground state.", "In a wide-gap oxide of Ti, V, Nb, Ta, Mo or W, the gap in r²SCAN+rVV10 is typically 0 to 15% below the measured edge of absorption, by our tests."], "caution": "Some of these results are doubtful; see the notes after them.", "structure": {"cell": {"a": 6.228, "c": 20.575}, "sites": [["Ta", "12i", 0.0015, 0.3615, 0.1588], ["Te", "4f", "1/3", "2/3", 0.5123], ["O", "4f", "1/3", "2/3", 0.1384], ["O", "4f", "1/3", "2/3", 0.6672], ["O", "6h", 0.036, 0.415, 0.25], ["O", "12i", 0.0007, 0.7536, 0.1567], ["O", "12i", 0.057, 0.6324, 0.561]], "relaxed_in": "r²SCAN+rVV10", "starting_structure": "a guess, made by putting other elements into another crystal's structure, and relaxing or resizing it with learned potentials"}, "values": {"host_band_gap_eV": 4.33, "stable_charges": [1, 0, -1], "transition_levels": [{"charges": "+1/0", "above_valence_band_eV": 3.05, "below_conduction_band_eV": 1.29}, {"charges": "0/-1", "above_valence_band_eV": 3.75, "below_conduction_band_eV": 0.59}]}, "ground_state": {"method": "r²SCAN+rVV10", "program": "our DFT code", "energy_above_hull_meV_per_atom": 0, "magnetic_order": "none"}, "notes_on_the_results": {"notes": ["VASP then ran HSE06 on three of the defect's structures and on the perfect cell, with the atoms held. Those are the states that were stable in r²SCAN or might become so, with any other spin that lay lowest in PBEsol but that neither of the two could hold, and the hybrid hasn't tested any other charge. The valence-band top is the perfect cell's highest level, moved by r²SCAN's step from its k-point to the true top, and the gap of 4.3 eV is HSE06's by our DFT code. These values leave out spin–orbit coupling, which narrows the ground state's gap by 0.05 eV.", "As the Fermi level rises through the gap, the defect's charge goes from +1 to 0, then −1. (+1/0) lies 3.05 eV above the valence-band top and 1.29 eV below the conduction-band bottom. (0/−1) lies 3.75 eV above the valence-band top and 0.59 eV below the conduction-band bottom.", "Counting from the valence-band top, the study from r²SCAN+rVV10's energies, in the same gap, has (+1/0) at 3.17 eV; (0/−1) at 3.65 eV.", "At a charge of +1, it has 6 O at 1.82 to 2.01 Å, where Ta had 6 O at 1.90 to 2.05 Å. At a charge of 0, with one unpaired electron and 77% of the atoms' spin on one W, it has 6 O at 1.80 to 2.04 Å, where Ta had 6 O at 1.90 to 2.05 Å. At a charge of −1, with two unpaired electrons and 74% of the atoms' spin on one W, it has 7 O at 1.94 to 2.29 Å, where Ta had 7 O at 1.90 to 2.45 Å.", "At a charge of −1, HSE06 leaves a force of 1.1 eV/Å, net of any in the perfect cell, on an atom, so that state might gain up to some tenths of an eV by relaxing."], "on_the_method": {"known_error": "Twenty donors' levels were 0.13 eV from measured ones on average, but the eight deeper than 0.1 eV were 0.3 off and the worst 1.2."}}, "run_times": {"this_property": ["Our DFT code, r²SCAN single point, 2 runs (54 atoms): 13 s (32 k-points) and 17 s (72 k-points) on 16 vCPUs.", "Our DFT code, r²SCAN single point with band energies, 4 runs (54 atoms): from 15 s (50 k-points, bands at 4 k-points) to 25 s (32 k-points, bands at 25 k-points) on 16 vCPUs (AMD EPYC), summing to 86 s.", "Our DFT code, HSE06 single point with band energies (54 atoms, 9 k-points, bands at 3 k-points): 2.7 min on 32 vCPUs (AMD EPYC).", "Our DFT code, r²SCAN DFPT Γ-point phonons, permittivity and Born charges with their ground state (54 atoms, 32 k-points, further k-points of its own for the field's response): 5.2 min on 16 vCPUs (AMD EPYC).", "pydefect, finite-size charge corrections, 14 runs: 2 to 3 s each on 4 vCPUs, summing to 36 s.", "Its runs, timed or not, include those on the perfect crystal, and the semilocal search for the defect's structures."]}}